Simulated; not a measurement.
{"formula": "LaPd2BiSb", "space_group": "P4/nmm", "property": "electric field gradients and quadrupole couplings", "method": {"name": "r²SCAN", "program": "our DFT code", "known_error": "In our tests on 74 crystals, 83 quadrupole couplings of various elements lay typically 10% from the measured ones, and within 25% four times in five, though small ones can be far off."}, "notes": ["The gradients are for atoms at rest. Vzz is the tensor's principal value of largest size. A coupling is the size of eQVzz/h, for the isotope's tabulated quadrupole moment Q (Stone, IAEA, INDC(NDS)-0833, 2021, and for Bi arXiv:2503.19488). A site's number counts its element's sites in the structure's order. The gradients are calculated with harder PAW data than usual, which can change the gradients at elements other than Bi by about a tenth.", "Spin–orbit coupling is left out, which can move the gradients at and beside Bi and Sb. In our tests it moved some heavy elements' by next to nothing, and Bi's in Bi₂Se₃ by over half."], "caution": "Some of these results are doubtful; see the notes after them.", "values": {"sites": {"La": {"Vzz_1e21_V_per_m2": 3.33, "asymmetry": 0.0, "isotope": "139La", "quadrupole_coupling_size_MHz": 16.6, "highest_NQR_line_MHz": 3.56}, "Pd1": {"Vzz_1e21_V_per_m2": -0.28, "asymmetry": 0.0, "isotope": "105Pd", "quadrupole_coupling_size_MHz": 4.45, "highest_NQR_line_MHz": 1.33}, "Pd2": {"Vzz_1e21_V_per_m2": -3.65, "asymmetry": 0.0, "isotope": "105Pd", "quadrupole_coupling_size_MHz": 58.3, "highest_NQR_line_MHz": 17.5}, "Bi": {"Vzz_1e21_V_per_m2": -38.6, "asymmetry": 0.0, "Vzz_axis": "along c", "isotope": "209Bi", "quadrupole_coupling_size_MHz": 394, "highest_NQR_line_MHz": 65.7}, "Sb": {"Vzz_1e21_V_per_m2": 0.46, "asymmetry": 0.0, "isotope": "121Sb", "quadrupole_coupling_size_MHz": 6.0, "highest_NQR_line_MHz": 1.8}}}, "structure": {"origin_choice": 2, "cell": {"a": 4.659, "c": 11.024}, "sites": [["La", "2c", 0.25, 0.25, 0.2248], ["Pd", "2a", 0.75, 0.25, 0], ["Pd", "2c", 0.25, 0.25, 0.6431], ["Bi", "2b", 0.75, 0.25, 0.5], ["Sb", "2c", 0.25, 0.25, 0.8764]], "relaxed_in": "r²SCAN", "starting_structure": "a calculated one from the Open Quantum Materials Database"}, "ground_state": {"method": "r²SCAN", "program": "our DFT code", "energy_above_hull_meV_per_atom": 20, "magnetic_order": "none"}, "notes_on_the_results": {"notes": ["By Löwdin's projections, Bi's p orbital along the axis of Vzz holds 1.27 electrons, and the two across it 1.03 each on average. These counts move charge from anions to cations, so they compare only between sites with like neighbours, and to about 0.03 electron. In our tests such counts followed large changes of a gradient, but not always those of about 10%.", "The gradient at Pd1 and Pd2 is what is left of large parts that cancel. In our repeats of gradients over 0.3 × 10²¹ V/m² that passed our other checks, our DFT code's and VASP's sizes differed by over a quarter at 3 of 36 sites of Pd and 12 of 55 of Pt.", "At La, Pd1, Pd2 and Sb, a coarser mesh of k-points may change the gradient by up to a quarter, or by 0.04 × 10²¹ V/m² where it is small."]}, "run_times": {"this_property": ["Our DFT code, r²SCAN single point with electric field gradients (10 atoms, 1,620 k-points, 800 eV cutoff): 1.9 min on 16 vCPUs (AMD EPYC).", "Our DFT code, r²SCAN single point with electric field gradients (10 atoms, 768 k-points, 800 eV cutoff): 3.4 min on 4 vCPUs (AMD EPYC).", "Our DFT code, r²SCAN single point (10 atoms, 384 k-points): 24 s on 4 vCPUs (AMD EPYC).", "Together these used 45 vCPU-minutes."]}}